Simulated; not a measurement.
{"formula": "Cs3Ce3PuSe8", "space_group": "R-3m", "property": "relaxed structure and formation energy", "method": {"name": "r²SCAN+rVV10", "program": "dft", "known_error": "On compounds of Pa to Cm in our tests, with or without rVV10, it missed over 50 measured formation enthalpies by 0.07 to 0.08 eV per atom and 147 volumes by 2.2% on average."}, "notes": ["A learned potential took the relaxation's first steps, and DFT finished it. No distortion of lower symmetry was looked for, except any that an order of spins or orbitals brings, so the crystal may be unstable against one.", "The values with spin–orbit coupling rest on a further run, with no atom moved and the spins started along c. All the others leave it out. With Pa to Cm we haven't tested the coupling's effect on the formation energy against measurement, and it can differ much between functionals and between programs.", "The hull is built from a list of measured and predicted phases of these elements, in the same method. Most of those were relaxed by a learned potential and then loosely by DFT, which in a few left the potential's cell as it was.", "In our tests the cohesive energies of Th to Cm missed by up to 1 eV per atom.", "The density takes Pu's mass number as 244.", "The states at the Fermi level are averaged over about 0.1 eV.", "A label such as Se1 counts that element's sites, in the structure's order.", "The formation energy is relative to bcc Cs, fcc Ce, distorted δ-Pu (not its usual form, antiferromagnetic in r²SCAN+rVV10, unlike the real metal) and trigonal Se.", "Our list of phases has no other structure of this formula, so none was compared.", "r²SCAN leaves the 4f electron of trivalent Ce at the Fermi level, which can make an insulator a metal. A partly filled 4f shell has several states in r²SCAN, and a calculation can end in one that is up to 0.1 eV per atom above the lowest.", "A partly filled 5f shell has several states in r²SCAN, and a calculation can end in one that is up to 0.1 eV per atom above the lowest, with another gap and another ranking of the magnetic orders.", "The moments on plutonium are the spins alone, without the orbital moment, which opposes the spin and is usually as large or larger. The real moments on plutonium, and their order, may be quite different, or they may vanish. With five 5f electrons plutonium's real moment is about 1 μB at most, and with six it is zero, so a larger spin here doesn't mean a larger real moment.", "Plutonium has no stable isotope, so this crystal is radioactive.", "r²SCAN+rVV10 can give a metal moments that are too large, or that the real one lacks, and can choose the wrong order.", "The moment on Ce is the spin alone, without the orbital moment, which opposes the spin and is usually larger."], "caution": "Some of these results are doubtful; see the notes after them.", "structure": {"cell": {"a": 8.625, "c": 25.171}, "sites": [["Cs", "9d", 0.5, 0, 0.5], ["Ce", "9e", 0.5, 0, 0], ["Pu", "3a", 0, 0, 0], ["Se", "6c", 0, 0, 0.2703], ["Se", "18h", 0.1661, 0.8339, 0.0616]], "relaxed_in": "r²SCAN+rVV10", "before_relaxation": {"source": "a calculated one from the Alexandria database", "space_group": "R-3m", "cell": {"a": 8.69, "c": 25.408}, "sites": [["Cs", "9d", 0.5, 0, 0.5], ["Ce", "9e", 0.5, 0, 0], ["Pu", "3a", 0, 0, 0], ["Se", "6c", 0, 0, 0.2709], ["Se", "18h", 0.1662, 0.8338, 0.0604]]}}, "values": {"formation_energy_eV_per_atom": -1.937, "energy_above_hull_meV_per_atom": 13, "cohesive_energy_eV_per_atom": 4.65, "band_gap_eV": 0.0, "states_at_fermi_level_per_eV_per_atom": 1.09, "unenhanced_sommerfeld_coefficient_mJ_per_K2_per_mol_of_atoms": 2.56, "density_g_per_cm3": 5.21, "volume_Å3_per_atom": 36.03, "magnetic_order": "ferromagnetic", "kind_of_order_is_decided_in_this_method": false, "net_moment_μB_per_formula_unit": 7.0, "formation_energy_with_spin_orbit_eV_per_atom": -1.936, "band_gap_with_spin_orbit_eV": 0.0, "states_at_fermi_level_with_spin_orbit_per_eV_per_atom": 1.12, "dimensions_of_bonding": 3, "is_polar": false, "nearest_neighbours_Å": {"Pu–Se": 2.93, "Ce–Se": 2.94, "Cs–Se": 3.61}, "neighbours": {"Cs": "6 Se (2 at 3.61 and 4 at 3.63 Å)", "Ce": "6 Se (4 at 2.94 and 2 at 2.95 Å) [CeSe₆ octahedron, angles 85 to 95°]", "Pu": "6 Se at 2.93 Å [PuSe₆ octahedron, angles 85 to 95°]", "Se1": "3 Ce at 2.95 Å and 3 Cs at 3.61 Å", "Se2": "1 Pu at 2.93 Å, 2 Ce at 2.94 Å and 2 Cs at 3.63 Å"}, "lowest_mixture_of_other_formulas": [{"formula": "CsCeSe2", "space_group": "R-3m", "share_of_atoms": 0.8, "formation_energy_eV_per_atom": -2.023, "structure_is_by_analogy": true}, {"formula": "PuSe2", "space_group": "P2_1/c", "share_of_atoms": 0.2, "formation_energy_eV_per_atom": -1.658, "structure_is_by_analogy": true}], "energy_above_that_mixture_meV_per_atom": 13}, "notes_on_the_results": {"notes": ["Through its 6 Se, Ce shares edges with 4 Ce and 2 Pu. Through its 6 Se, Pu shares edges with 6 Ce. That count leaves out Cs.", "The magnetic order is undecided, since the lowest states are too close to rank with confidence.", "Any gap is under 0.05 eV. Its Fermi level lies less than 0.1 eV below a gap of about 0.5 eV, with 1 hole between them for every 15 atoms. r²SCAN puts the filled 5f levels of plutonium too high and the empty ones too low, which can close a gap, and then makes its magnetic order unreliable."]}, "run_times": {"relaxation_and_ground_state": ["The learned potential PET-OMat, first guess at the structure, which DFT may not use (15 atoms): 4 s on 4 vCPUs (AMD EPYC).", "r²SCAN+rVV10 single point (15 atoms, 25 k-points, spin-polarised): 4.5 min on 4 vCPUs (Intel Xeon).", "r²SCAN+rVV10 single point, 15 runs (spin-polarised, light settings): from 57 s (15 atoms, 50 k-points) to 23 min (15 atoms, 84 k-points) on 16 vCPUs (Intel Xeon), summing to 1.8 h.", "r²SCAN+rVV10 single point, 3 runs (30 atoms, spin-polarised): from 21 min (50 k-points, light settings) to 68 min (98 k-points) on 32 vCPUs, summing to 2.0 h.", "r²SCAN+rVV10 relaxation, 5 runs (15 atoms, spin-polarised): from 2.5 min (196 k-points, 2 steps) to 12 min (72 k-points, 5 steps) on 16 vCPUs (Intel Xeon), summing to 32 min.", "r²SCAN+rVV10 relaxation, 3 runs (spin-polarised): from 40 min (15 atoms, 160 k-points, 4 steps) to 3.9 h (30 atoms, 100 k-points, 5 steps) on 32 vCPUs (Intel Xeon), summing to 5.7 h.", "r²SCAN+rVV10 single point, with its SCF unconverged, 2 runs (30 atoms, spin-polarised, light settings): 7.8 min (50 k-points) and 16 min (54 k-points) on 16 vCPUs.", "r²SCAN+rVV10 relaxation, with its SCF unconverged, 3 runs (spin-polarised): from 4.6 min (15 atoms, 196 k-points) to 37 min (30 atoms, 100 k-points) on 16 vCPUs, summing to 49 min.", "r²SCAN+rVV10 single point with band energies, 2 runs (15 atoms, 160 k-points, spin-polarised): 17 min (bands at 15 k-points) and 18 min (bands at 132 k-points) on 16 vCPUs (AMD EPYC).", "r²SCAN+rVV10 single point with density of states (15 atoms, 36 k-points, 288-point k-mesh for the density of states, spin-polarised): 9.3 min on 16 vCPUs (Intel Xeon).", "r²SCAN+rVV10+SOC single point with density of states (15 atoms, 36 k-points, 288-point k-mesh for the density of states): 2.2 h on 16 vCPUs (Intel Xeon).", "Together these used 350 vCPU-hours."]}}